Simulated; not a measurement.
{"subject": "Segregation of Ru in place of Co to the Σ3 (112)[1-10] symmetric tilt boundary of CoSi2 (fluorite)", "series": ["Guests in place of Co at the Σ3 (112)[1-10] symmetric tilt boundary of CoSi2 (fluorite), in which the guest changes", "Ru in place of Co at the grain boundaries of CoSi2 (fluorite), in which the boundary changes"], "method": "Plane-wave PAW r²SCAN, at a cutoff of 510 eV, with no spin–orbit coupling, zero-point energy or entropy. The periodic cell has 198 sites and one guest for every 1.04 nm² of the boundary, 9.2 Å from its images. Its size is fixed, and its second boundary, whose atoms are held, is 12.1 Å away. The learned potential PET-MAD proposed forms at the boundary from 53 starts. r²SCAN relaxed 7 of those forms, mostly the likeliest to be lowest. The perfect crystal, in a cell of 96 sites, was searched likewise. Throughout, the perfect crystal included, the guest replaces one Co atom. It may prefer another sort of site, which isn't compared here. A guest beside a vacancy wasn't tried, and a large one may lie lower there. Relaxations ran to 0.015 eV/Å, looser than the program's default, on 4 k-points with a Gaussian smearing of 0.25 eV. Each energy is a single point on 24 k-points, at a smearing of 0.15 eV, with a search for lower electronic states, extrapolated to no smearing. In those the program solves a few k-points and interpolates to the rest, which isn't its default, and the search's trials take a coarser mesh. The other cells' meshes are about as dense. The other methods are such single points on r²SCAN's lowest structures, scaled to their own volume of CoSi2: PBEsol (390 eV, lengths × 0.9993) and RPBE (390 eV, lengths × 1.0144). Neighbours are an element's atoms up to 1.25 times as far as its nearest. A segregation energy is a form's energy less that of the guest's lowest form in the perfect crystal, so a negative one means that the boundary binds it. Whether the guest would dissolve or precipitate isn't tested.", "known_errors": "In our tests on 6 cases in conducting compounds, twice the area moved the lowest segregation energy by 0.03 eV on average (3% of the mean size, and at most 0.05 eV), and the change in the work of separation by 0.02 eV on average (2% of the mean size, and at most 0.03 eV). Harder searches on other potentials found a form over 0.05 eV lower, in the bulk or at the boundary, in 1 of 20 random cases, and on the faces in 1 of 20. The wider cells were of NiAl, RuAl and TiN, the searches were in those, ZrN and TaN, and neither had a silicide or an antisite. ", "lab_check": "Too few measurements could be compared to pass or fail our segregation energies in conducting compounds. Against the only one, a loosely measured free energy in NiAl, r²SCAN bound the guest too strongly, by 438% of the measured size.", "clean_boundary": {"method": "r²SCAN", "crystal": "fluorite", "sigma": 3, "disorientation_deg": 60.0, "energy_J_m2": 0.712, "excess_volume_A": 0.14, "work_of_separation_J_m2": 3.52, "roomiest_hole_radius_A": 2.33, "roomiest_hole_radius_in_the_bulk_A": 2.3, "repeat_in_coincidence_cells": 1, "found_by": "A search of 869 trials on interatomic potentials, ranked by the learned PET-MAD, varied the grains' slide, the boundary's number of atoms and its repeat, at the crystal's composition. r²SCAN relaxed the lowest candidates, and this is the lowest of those that ended soundly, or the simplest that ties with it."}, "in_the_perfect_crystal": [{"form": "in place of Co", "r²SCAN": {"site_without_the_guest": {"neighbours": "8 Si at a mean 2.30 Å", "Voronoi_volume_A3": 10.6}, "guest_to_neighbours_A": {"Si": [2.4, 2.4, 2.4, 2.4, 2.41, 2.41, 2.41, 2.41]}, "guest_Voronoi_volume_A3": 12.1, "largest_move_of_the_host_A": 0.11, "guest_Bader_charge_e": -1.62}}], "at_the_boundary": [{"form": "in place of Co, on the plane (the roomiest site)", "such_places_per_nm2": 2.89, "r²SCAN": {"site_without_the_guest": {"neighbours": "8 Si at a mean 2.38 Å", "Voronoi_volume_A3": 12.4}, "guest_to_neighbours_A": {"Si": [2.38, 2.43, 2.43, 2.43, 2.5, 2.5, 2.51, 2.56], "Co": [3.2, 3.72, 3.73, 3.75, 3.75, 3.83, 3.83, 3.96, 3.96]}, "guest_Voronoi_volume_A3": 14.0, "largest_move_of_the_host_A": 0.16, "guest_Bader_charge_e": -1.24, "segregation_energy_eV": -1.02}}, {"form": "in place of Co, 1.2 Å from the plane", "such_places_per_nm2": 2.89, "r²SCAN": {"site_without_the_guest": {"neighbours": "8 Si at a mean 2.38 Å and 1 Co at a mean 2.41 Å", "Voronoi_volume_A3": 11.1}, "guest_to_neighbours_A": {"Si": [2.37, 2.4, 2.4, 2.42, 2.47, 2.49, 2.49, 2.68], "Co": [2.47]}, "guest_Voronoi_volume_A3": 12.4, "largest_move_of_the_host_A": 0.2, "guest_Bader_charge_e": -1.16, "segregation_energy_eV": -0.62}}, {"form": "in place of Co, 2.0 Å from the plane", "such_places_per_nm2": 2.89, "r²SCAN": {"site_without_the_guest": {"neighbours": "8 Si at a mean 2.32 Å", "Voronoi_volume_A3": 10.8}, "guest_to_neighbours_A": {"Si": [2.38, 2.39, 2.41, 2.41, 2.43, 2.44, 2.47, 2.53]}, "guest_Voronoi_volume_A3": 12.5, "largest_move_of_the_host_A": 0.34, "guest_Bader_charge_e": -1.34, "segregation_energy_eV": -0.41}}, {"form": "in place of Co, 2.2 Å from the plane", "such_places_per_nm2": 2.89, "r²SCAN": {"site_without_the_guest": {"neighbours": "8 Si at a mean 2.31 Å", "Voronoi_volume_A3": 10.7}, "guest_to_neighbours_A": {"Si": [2.28, 2.34, 2.35, 2.35, 2.45, 2.45, 2.5, 2.54], "Co": [3.12, 3.77, 3.77, 3.79, 3.79]}, "guest_Voronoi_volume_A3": 12.3, "largest_move_of_the_host_A": 0.16, "guest_Bader_charge_e": -1.62, "segregation_energy_eV": -0.37}}, {"form": "off its site, 2.1 Å from the plane, with one Co site left empty 2.4 Å away", "such_places_per_nm2": 2.89, "r²SCAN": {"site_without_the_guest": {"neighbours": "7 Si at a mean 2.29 Å and 1 Co at a mean 2.41 Å", "Voronoi_volume_A3": 10.6}, "guest_off_that_site_A": 2.42, "guest_to_neighbours_A": {"Si": [2.33, 2.34, 2.38, 2.47, 2.52, 2.52, 2.56, 2.57], "Co": [2.62, 2.64, 2.66, 2.67, 2.8]}, "guest_Voronoi_volume_A3": 11.5, "largest_move_of_the_host_A": 0.32, "guest_Bader_charge_e": -0.94, "segregation_energy_eV": -0.31}}, {"form": "in place of Co, 3.2 Å from the plane", "such_places_per_nm2": 2.89, "r²SCAN": {"site_without_the_guest": {"neighbours": "8 Si at a mean 2.30 Å", "Voronoi_volume_A3": 10.5}, "guest_to_neighbours_A": {"Si": [2.34, 2.35, 2.39, 2.43, 2.43, 2.44, 2.44, 2.53]}, "guest_Voronoi_volume_A3": 12.4, "largest_move_of_the_host_A": 0.3, "guest_Bader_charge_e": -1.51, "segregation_energy_eV": -0.06}}, {"form": "in place of Co, 3.5 Å from the plane (the tightest site)", "such_places_per_nm2": 2.89, "r²SCAN": {"site_without_the_guest": {"neighbours": "8 Si at a mean 2.29 Å", "Voronoi_volume_A3": 10.4}, "guest_to_neighbours_A": {"Si": [2.36, 2.38, 2.38, 2.39, 2.4, 2.41, 2.42, 2.43]}, "guest_Voronoi_volume_A3": 11.9, "largest_move_of_the_host_A": 0.17, "guest_Bader_charge_e": -1.64, "segregation_energy_eV": 0.05}}], "lowest_form": {"segregation_energy_eV": {"r²SCAN": -1.02, "PBEsol": -0.95, "RPBE": -0.87}, "agreement": "The methods agree on the sign. In r²SCAN, PBEsol and RPBE the boundary binds the guest. They span 0.15 eV, or 15% of the largest."}, "cohesion": {"method": "The cell is parted at the weakest cut that was found for the clean boundary (others may be as weak) by 13 Å of vacuum, with a dipole correction, and relaxed. The change in the work of separation is the guest's energy on the faces less that in its lowest form at the boundary (Rice and Wang's measure), so a positive one strengthens it and a negative one embrittles it. This is ideal brittle parting, with no plasticity, and it matters only as far as the guest gathers there. r²SCAN relaxed 4 of the potential's forms on the faces.", "lab_check": "Too few measurements could be compared to pass or fail our changes to cohesion in conducting compounds. r²SCAN had the right sign for 0 of 2 guests that mechanical tests find to strengthen NiAl's boundaries, or for 2 of 2 with the guest left where the cut finds it. No other compound was checked.", "doubts": ["Some of these results are doubtful; see the notes after them."], "with_the_guest_in_its_lowest_form_on_or_just_under_either_face": {"form": "in place of Co, in the outermost plane of a face that ends in Co and Si", "r²SCAN": {"site_without_the_guest": {"neighbours": "4 Si at a mean 2.24 Å"}, "guest_to_neighbours_A": {"Si": [2.3, 2.33, 2.34, 2.35]}, "largest_move_of_the_host_A": 0.04, "guest_Bader_charge_e": -1.33, "change_in_work_function_eV": -0.04, "segregation_energy_eV": -1.08}, "change_in_work_of_separation_eV_per_guest": {"r²SCAN": -0.06, "PBEsol": 0.02, "RPBE": 0.01}, "at_this_coverage": {"r²SCAN": {"J_m2": -0.01, "percent_of_the_clean_work": -0.3}}, "agreement": "In r²SCAN it lowers the work of separation of the boundary. In PBEsol and RPBE the value is within 0.05 eV of zero. They span 0.08 eV, or 133% of the largest."}, "with_the_guest_left_where_that_cut_finds_it": {"form": "in place of Co, 0.6 Å beneath the outermost plane of a face that ends in Si, though open to the vacuum", "r²SCAN": {"site_without_the_guest": {"neighbours": "7 Si at a mean 2.27 Å"}, "guest_to_neighbours_A": {"Si": [2.3, 2.3, 2.32, 2.42, 2.47, 2.5, 2.5]}, "largest_move_of_the_host_A": 0.23, "guest_Bader_charge_e": -1.38, "change_in_work_function_eV": 0.0, "segregation_energy_eV": -0.51}, "change_in_work_of_separation_eV_per_guest": {"r²SCAN": 0.51, "PBEsol": 0.51, "RPBE": 0.45}, "at_this_coverage": {"r²SCAN": {"J_m2": 0.08, "percent_of_the_clean_work": 2.2}}, "agreement": "The methods agree on the sign. In r²SCAN, PBEsol and RPBE it raises the work of this parting, which isn't the easiest. They span 0.06 eV, or 12% of the largest."}, "notes_on_the_results": {"doubts": ["So its faces are metastable, and the value of a guest that disturbs them is unsure by up to about 0.9 eV."]}}, "structure": {"about": "The lowest form at the boundary, relaxed in r²SCAN, in Å, from the guest outwards. The boundary is normal to z.", "cell": [[11.276, 0.0, 0.0], [0.0, 9.207, 0.0], [0.0, 0.0, 24.144]], "atoms": "Ru 0.00 0.00 0.00; Si 0.00 -0.26 -2.37; Si 0.00 -2.41 0.27; Si 1.89 0.60 1.41; Si -1.89 0.60 1.41; Si 1.91 1.15 -1.12; Si -1.91 1.15 -1.12; Si 0.00 2.51 0.09; Si 0.00 -0.96 2.37; Co 0.00 -2.52 -1.99; Co 1.89 2.90 1.38; Co -1.89 2.90 1.38; Co -3.75 0.13 0.07; Co 3.75 0.13 0.06; Co 1.90 0.51 -3.29; Co -1.90 0.51 -3.29; Co 1.88 -0.23 3.47; Co -1.88 -0.23 3.47; Co 0.00 -3.30 2.27; Si 1.88 -3.43 -1.16; Si -1.89 -3.43 -1.16; Co 1.88 3.50 -0.97; Co -1.89 3.50 -0.97; Si 1.89 -1.80 -3.21; Si -1.89 -1.80 -3.21; Si 0.00 3.61 2.44; Si 3.76 -0.27 -2.23; Si -3.76 -0.27 -2.23; Si 3.75 -2.25 0.21; Si -3.76 -2.25 0.21; Si 1.88 2.10 3.49; Si -1.88 2.11 3.49; Si 3.76 -0.89 2.31; Si -3.76 -0.89 2.31; Si 3.76 2.51 0.07; Si -3.76 2.51 0.07; Si 0.00 1.30 -4.36; Si 0.00 0.56 4.57; Si 1.89 -4.05 1.19; Si -1.89 -4.05 1.19; Si 1.88 -2.52 3.42; Si -1.88 -2.52 3.42; Si 1.88 2.80 -3.19; Si -1.88 2.80 -3.19; Si 0.00 4.27 -2.09; Co 3.76 -2.55 -2.02; Co -3.76 -2.55 -2.02; Si 0.00 -3.32 -4.23; Co 0.00 2.86 4.58; Co 3.76 -3.22 2.22; Co -3.76 -3.22 2.22; Co 0.00 3.60 -4.25; Si -1.88 -0.27 -5.44; Si 1.88 -0.27 -5.44; Si 3.77 3.66 2.43; Si -3.77 3.66 2.43; Si 5.64 0.58 1.38; Si 5.64 1.12 -1.07; Si 3.77 1.28 -4.35; Si -3.78 1.28 -4.35; Si 3.76 0.58 4.57; Si -3.76 0.58 4.57; Si 1.88 -0.96 5.64; Si -1.88 -0.96 5.64; Si 0.00 -4.03 4.50; Si 3.76 4.26 -2.09; Si -3.76 4.26 -2.09; Co -1.88 -2.57 -5.34; Co 1.88 -2.57 -5.34; Co 5.64 2.90 1.37; Co 5.64 0.50 -3.25; Co 0.00 0.51 -6.52; Si -3.76 -3.33 -4.25; Si 3.76 -3.33 -4.25; Co 3.76 2.89 4.57; Co -3.76 2.89 4.57; Co 5.64 -0.22 3.46; Si 0.00 -1.80 -6.44; Si 5.64 -3.42 -1.16; Co 5.64 3.49 -0.97; Co 3.76 3.59 -4.26; Co -3.76 3.59 -4.26; Si 5.64 -1.81 -3.21; Co 1.88 -3.26 5.58; Co -1.88 -3.26 5.58; Co 0.00 -0.20 6.74; Si 5.64 2.11 3.49; Si 1.88 3.64 5.64; Si -1.88 3.64 5.64; Si 0.00 2.81 -6.44; Si 5.63 -4.04 1.18; Si 5.64 -2.50 3.41; Si 5.64 2.80 -3.19; Si 0.00 2.10 6.74; Si 3.76 -4.00 4.47; Si -3.76 -4.00 4.47; Si 0.00 -2.50 6.66; Si 1.88 4.34 -5.35; Si -1.88 4.34 -5.35; Co -3.76 0.50 -6.52; Co 3.76 0.50 -6.52; Si -3.76 -1.80 -6.44; Si 3.76 -1.80 -6.44; Co 3.76 -0.19 6.74; Co -3.76 -0.19 6.74; Si -5.64 -0.26 -5.42; Si -1.88 1.25 -7.61; Si 1.88 1.25 -7.61; Si -3.76 2.81 -6.44; Si 3.76 2.81 -6.44; Si 3.76 2.11 6.73; Si -3.76 2.11 6.73; Si 5.64 -0.95 5.63; Si 3.76 -2.49 6.66; Si -3.76 -2.49 6.66; Si 1.88 0.57 7.83; Si -1.88 0.57 7.83; Co -5.64 -2.57 -5.34; Si 1.88 -3.33 -7.51; Si -1.88 -3.33 -7.51; Co 1.88 3.56 -7.51; Co -1.88 3.56 -7.51; Co 1.88 2.86 7.82; Co -1.88 2.86 7.82; Co 5.64 -3.26 5.57; Si 0.00 -0.25 -8.68; Si 5.64 3.65 5.64; Si 5.64 4.34 -5.35; Si 0.00 -0.96 8.88; Si 1.88 -4.04 7.75; Si -1.88 -4.04 7.75; Co 0.00 -2.53 -8.61; Co 0.00 -3.26 8.83; Si 3.76 -0.25 -8.68; Si -3.76 -0.25 -8.68; Si -5.64 1.25 -7.62; Si 0.00 3.65 8.88; Si 0.00 4.34 -8.59; Si 5.64 0.58 7.83; Si -3.76 -0.95 8.87; Si 3.76 -0.95 8.87; Co 3.76 -2.53 -8.61; Co -3.76 -2.53 -8.61; Si 5.64 -3.33 -7.51; Co -5.64 3.57 -7.51; Co -1.88 0.48 -9.86; Co 1.88 0.48 -9.86; Co 5.64 2.87 7.82; Si 1.88 -1.86 -9.77; Si -1.88 -1.86 -9.77; Co -3.76 -3.26 8.83; Co 3.76 -3.26 8.83; Si 1.88 2.80 -9.65; Si -1.88 2.80 -9.65; Co -1.88 -0.21 10.05; Co 1.88 -0.21 10.05; Si 3.76 3.65 8.88; Si -3.76 3.65 8.88; Si 3.76 4.34 -8.59; Si -3.76 4.34 -8.59; Si -1.88 -2.49 9.86; Si 1.88 -2.49 9.86; Si 1.88 2.19 9.98; Si -1.88 2.19 9.98; Si -5.64 -4.03 7.75; Si 0.00 0.67 10.91; Si 0.00 1.29 -10.89; Si 0.00 -3.33 -10.68; Co 0.00 3.56 -10.71; Co -5.64 0.48 -9.86; Si 5.64 -1.86 -9.77; Co 0.00 2.96 11.09; Si -5.64 2.80 -9.65; Co -5.64 -0.21 10.05; Si -3.76 0.67 10.91; Si 3.76 0.67 10.91; Si -3.76 1.29 -10.89; Si 3.76 1.29 -10.89; Si -5.64 -2.49 9.86; Si 0.00 -3.88 11.00; Si -5.64 2.19 9.98; Si -3.76 -3.33 -10.68; Si 3.76 -3.33 -10.68; Co -3.76 3.56 -10.71; Co 3.76 3.56 -10.71; Si -1.88 -0.49 -11.86; Si 1.88 -0.49 -11.86; Co -3.76 2.96 11.09; Co 3.76 2.96 11.09; Si -3.76 -3.88 11.00; Si 3.76 -3.88 11.00; Co -1.88 -2.88 -12.00; Co 1.88 -2.88 -12.00; Si -1.88 3.93 -12.01; Si 1.88 3.93 -12.01; Si -5.64 -0.49 -11.86; Co -5.64 -2.88 -12.00; Si -5.64 3.93 -12.01"}, "run_times": ["relaxations with the learned potential PET-MAD, which propose the guest's sites, 3 runs (96 to 198 atoms): 43 to 355 s each on 16 vCPUs (AMD EPYC, Intel Xeon).", "r²SCAN relaxation, 13 runs (96 to 198 atoms): 67 to 580 s each on 8 vCPUs (AMD EPYC, Intel Xeon).", "r²SCAN single point, with a search for lower electronic states, in the DFT code, 2 runs (96 atoms): 477 to 829 s each on 8 vCPUs (AMD EPYC, Intel Xeon).", "PBEsol stresses of the perfect crystal, for its lattice, in the DFT code (3 atoms): 6 s on 16 vCPUs (AMD EPYC).", "PBEsol single point, with a search for lower electronic states, in the DFT code, 2 runs (96 atoms): 176 to 256 s each on 8 vCPUs (AMD EPYC, AMD EPYC 9755).", "RPBE stresses of the perfect crystal, for its lattice, in the DFT code (3 atoms): 6 s on 16 vCPUs (AMD EPYC).", "RPBE single point, with a search for lower electronic states, in the DFT code, 2 runs (96 atoms): 163 to 262 s each on 8 vCPUs (AMD EPYC, AMD EPYC 9755).", "r²SCAN single point, with a search for lower electronic states, in the DFT code, 8 runs (198 atoms): 846 to 3,794 s each on 16 vCPUs (AMD EPYC, Intel Xeon).", "PBEsol single point, with a search for lower electronic states, in the DFT code, 3 runs (198 atoms): 26 to 33 s each on one H100.", "PBEsol single point, with a search for lower electronic states, in the DFT code, 2 runs (198 atoms): 26 to 36 s each on one H200.", "RPBE single point, with a search for lower electronic states, in the DFT code, 3 runs (198 atoms): 39 to 44 s each on one H100.", "RPBE single point, with a search for lower electronic states, in the DFT code, 2 runs (198 atoms): 25 to 41 s each on one H200.", "r²SCAN relaxation (198 atoms): 17 s on one H200.", "r²SCAN relaxation, 4 runs (198 atoms): 204 to 228 s each on 16 vCPUs (AMD EPYC).", "r²SCAN relaxation, 3 runs (198 atoms): 13 to 18 s each on one H100.", "r²SCAN single point, with a search for lower electronic states, in the DFT code (198 atoms): 78 s on one H200.", "r²SCAN single point, with a search for lower electronic states, in the DFT code, 4 runs (198 atoms): 84 to 182 s each on one H100."]}